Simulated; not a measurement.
{"formula": "AgNi2Te3", "space_group": "P-3m1", "property": "optical response and colour of a metal", "method": {"name": "r²SCAN", "program": "dft", "known_error": "In our tests on 21 metals, its reflectance near 633 nm missed the measured one by 4 percentage points in the median, but by 19 to 28 in copper, TiN and AuAl₂, and in an earlier test by 38 in VN."}, "notes": ["The spectrum is that of independent particles, without local fields or spin–orbit coupling. The free electrons' damping isn't calculated, but taken as 0.1 eV. The transitions between bands are smeared by 0.1 eV, and their lifetimes, which would smooth peaks and dips, are left out.", "A reflectance is a flat surface's at normal incidence, and the colour is that of its mirror reflection in daylight. They and ε are means over polarisations. The film is free-standing and has that mean ε, and the sunlight is AM1.5G. The sphere is far smaller than the wavelength, and a value for a range is a mean over photon energy.", "The lowest plasmon is taken as the first energy at which ε₁ rises through zero with an ε₂ under 2, or under 5 if that zero is sharp. The strongest peak of energy loss can lie far higher. Over 8 eV ε₁ often grazes zero, so the plasmon can be many eV wide, and another zero could have counted. Its energy hasn't been tested against measurement.", "The remaining notes are on the crystal's structure and ground state.", "r²SCAN puts Cu's and Ag's filled d levels too high, so such a compound's gap is typically 0.6 to 1.1 eV too narrow, and can close."], "structure": {"cell": {"a": 7.632, "c": 5.266}, "sites": [["Ag", "2d", "1/3", "2/3", 0.3107], ["Ni", "1a", 0, 0, 0], ["Ni", "3e", 0.5, 0, 0], ["Te", "6i", 0.1748, 0.8252, 0.7674]], "relaxed_in": "r²SCAN", "starting_structure": "a calculated one from the Alexandria database"}, "values": {"unscreened_plasma_energy_of_free_electrons_eV": 2.01, "least_unscreened_plasma_energy_over_polarisations_eV": 1.42, "polarisation_of_plasmon_and_onset": "across c", "lowest_plasmon_eV": 16.7, "interband_onset_eV": null, "reflectance_percent": {"450 nm": 52, "550 nm": 57, "633 nm": 58, "650 nm": 59}, "permittivity_at_633_nm": {"ε1": -3.0, "ε2": 23}, "interband_ε2": {"0.5 eV": 26, "0.75 eV": 30, "1 eV": 32, "1.25 eV": 30, "1.5 eV": 31, "2 eV": 22, "3 eV": 8.3, "5 eV": 6.9}, "plasmonic_quality_−ε1/ε2_at_633_nm": 0.13, "colour_CIELAB": {"L*": 80, "a*": -2, "b*": 5, "C*": 6}, "sunlight_absorbed_by_an_opaque_piece_percent": 44, "daylight_through_a_10_nm_film_percent": 23, "width_of_hyperbolic_range_eV": 0.0, "absorption_of_a_small_sphere_in_water_um2_per_um3": {"400 to 700 nm": 19, "700 to 1350 nm": 3.8}, "mean_interband_ε2_from_800_to_2500_nm": 31}, "ground_state": {"method": "r²SCAN", "program": "dft", "energy_above_hull_meV_per_atom": 71, "magnetic_order": "none"}, "notes_on_the_results": {"notes": ["The free electrons' plasma energy is 2.01 eV (2.2 across c and 1.4 along c). The plasmon is given for light polarised across c, where the crystal conducts best. That polarisation's ε₁ first rises through zero at 0.33 eV, but with an ε₂ of 39 that is too damped to count as a plasmon. The lowest zero that is sharp, or has little loss, is the plasmon at 16.70 eV.", "Up to 8 eV, the mean ε₂ of the transitions between bands has a local peak of 33 at 1.0 eV. For light polarised across c, the ε₂ of the transitions between bands is already over 1 at 0.3 eV, the lowest energy that is looked at, so no onset is given. A clear window, in which it stays under 1 just above the plasmon, is looked for only where the plasmon lies under 5 eV.", "At 633 nm, by axis, ε is −5.4 + 23i across c and 1.8 + 22i along c. Depending on the polarisation, it reflects 61% across c and 54% along c, a contrast of 7 points.", "The absorption of a small sphere of it in water has no strong, clear peak between 0.5 and 5 eV, but rises to 64 μm² per μm³ by 5 eV. The sphere's plasmon needs ε₁ near −3.5 and a small ε₂.", "From 2.79 eV to 3.71 eV, ε₁ is negative for one polarisation and positive for another, and that is the widest of several such stretches. But to count as hyperbolic it has to be larger in size than ε₂ in both, and no such range is 0.05 eV wide. Within that stretch it comes nearest at 3.07 eV, where ε is −2.6 + 7.9i across c and 2.8 + 8.6i along c."]}, "run_times": {"this_property": ["r²SCAN single point with independent-particle optics (12 atoms, 243 k-points, 199 bands, k·p interpolation between the k-points): 1.7 min on 4 vCPUs (Intel Xeon)."]}}